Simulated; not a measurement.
{"formula": "Ag3RhBr2F6", "space_group": "C2/m", "property": "plasma frequency and Fermi velocity", "method": {"name": "r²SCAN", "program": "The DFT code and BoltzTraP2 26.3.1", "known_error": "In our tests on 28 metals, its plasma frequencies missed the measured ones by 13% in the median and were mostly too high, most of all in the magnets Fe and FeSn, at 1.7 and 2.6 times the measured."}, "notes": ["BoltzTraP2 interpolated the bands from 746 irreducible k-points. The sums over the Fermi surface are at 300 K, without spin–orbit coupling. The plasma frequency is Drude's, unscreened. All electrons are taken to have one mean free path λ, which isn't calculated. Correlations that make electrons heavier are left out.", "These are the figures of the magnetic order that is given, and can change much with that order.", "The remaining notes are on the crystal's structure and ground state.", "Without a U, r²SCAN can turn an insulating oxide or halide with moments into a metal.", "r²SCAN can give a metal moments that are too large, or that the real one lacks, and can choose the wrong order."], "caution": "The crystal's structure or ground state is in some doubt; see the notes after the results.", "structure": {"cell": {"a": 12.86, "b": 6.44, "c": 4.987, "beta": 91.95}, "sites": [["Ag", "2a", 0, 0, 0], ["Ag", "4f", 0.25, 0.25, 0.5], ["Rh", "2d", 0, 0.5, 0.5], ["Br", "4i", 0.1923, 0, 0.8658], ["F", "4i", 0.3769, 0, 0.2788], ["F", "8j", 0.0671, 0.2832, 0.2992]], "relaxed_in": "r²SCAN", "starting_structure": "a calculated one from the Alexandria database"}, "values": {"plasma_frequency_eV": 1.35, "rms_fermi_velocity_1e5_m_per_s": 1.94, "resistivity_times_mean_free_path_1e-16_ohm_m2": 57.1, "lowest_plasma_frequency_eV": 0.95, "highest_plasma_frequency_eV": 1.71, "resistivity_times_mean_free_path_along_best_axis_1e-16_ohm_m2": 39.2, "resistivity_times_mean_free_path_along_worst_axis_1e-16_ohm_m2": 95.7, "spin_polarisation_of_current_percent": -11}, "ground_state": {"method": "r²SCAN", "program": "dft", "energy_above_hull_meV_per_atom": 0, "magnetic_order": "ferromagnetic"}, "notes_on_the_results": {"notes": ["The plasma frequency is 1.71 eV along [10−1], 1.28 along b and 0.95 at 22° from the normal to the ab plane, with a root mean square of 1.35.", "The resistivity times λ is 39.2 × 10⁻¹⁶ Ω m² along [10−1], 60.5 along b and 95.7 at 22° from the normal to the ab plane, with a harmonic mean of 57.1.", "The mean plasma frequency is 0.90 eV for the majority spin and 1.01 eV for the minority spin, which add in squares. In these sums the two spins have 0.11 and 0.21 states per eV and atom, with root-mean-square velocities of 2.17 and 1.80 × 10⁵ m/s. With one relaxation time, the current's spin polarisation is 11%, in favour of the minority spin.", "The remaining notes are on the crystal's structure and ground state.", "The ground state leaves out spin–orbit coupling, which is strong on Rh, and can change or remove the moments, and with them the order and any gap."]}, "run_times": {"this_property": ["r²SCAN single point with band energies, 6 runs (12 atoms, 480 k-points, spin-polarised): from 30 s (bands at 101 k-points) to 65 s (bands at 373 k-points) on 16 vCPUs, summing to 4.3 min.", "BoltzTraP2, band interpolation and Boltzmann transport, 3 runs (12 atoms, 9 bands): from 4 s (101 irreducible k-points) to 5 s (280 irreducible k-points) on 4 vCPUs (AMD EPYC), summing to 13 s.", "Together these used 69 vCPU-minutes."]}}